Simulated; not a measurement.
{"fragment": "Cl", "formula": "Cl", "covered_by": "Al(CH3)*, 7 in the cell, or 7.5 a nm²", "face": "NiAl(110)", "about": "Part of a network of reactions for the thermal atomic layer deposition of NiAl on itself. The slab was cut from the crystal at rev-vdW-DF2's lattice (a = 2.881 Å), and is 6.2 Å thick, with its lowest 50% of atoms held and Al and Ni outermost. In rev-vdW-DF2 it had the lowest surface energy of 8 endings of 5 low-index faces that aren't polar, each in its smallest cell, at chemical potentials midway between those of the film's equilibria with its two neighbouring solids. In rev-vdW-DF2's tests of this slab with Cl, CO and an adatom, a finer k-mesh than the energies' moved an energy of adsorption by up to 0.02 eV (1.2%), a wider cell (where the site was the same) by 0.01 eV (1.1%), and more held layers by 0.04 eV (2.9%), where the percentages are of those energies' mean size.", "method": "Plane-wave PAW DFT in our DFT code. rev-vdW-DF2 made the structures and vibrations, from starts that learned potentials proposed, and r²SCAN+rVV10, optB88-vdW and RPBE are single points on those structures. optB88-vdW is close kin to rev-vdW-DF2, so their agreement shows little. RPBE has no dispersion, so it binds large fragments too weakly, to the slab and to each other. A star marks what is adsorbed. Energies are electronic, with no zero-point energy unless they say so. PET-MAD ran with D3 dispersion. The layer's copies are spectators, and whatever the equation names is added to them. Every structure has that same count, which stay whole on the slab but are arranged anew, and its energy is taken against the layer alone, as its own search arranged it, which needn't be the lowest way. What is added can squeeze the spectators into the rest of a small cell, which can cost more than on a wide face at this coverage. Only a metal atom that is added, bare or in a complex, may bond to spectators, and not if one of its ligands is their like. Any other bond to one counts as another species, and so as another step. Whether such a layer would form, or last at a process's temperature, isn't tested here.", "the_layer_alone_in_rev-vdW-DF2": {"copies_by_their_bonds": {"Al to 2 Al and 2 Ni": 7}, "contacts_of_bonding_length_between_copies": {"Al–Al": 6}}, "known_errors": ["Against 9 binding energies of H, O and small molecules on Ru, Rh and Ir, derived from measurements, the mean absolute error was 0.33 eV (29% of the mean size) in rev-vdW-DF2, 0.49 (43%) in r²SCAN+rVV10, 0.33 (29%) in optB88-vdW and 0.29 (25%) in RPBE. In rev-vdW-DF2, all of them were too strong. RPBE's error is mostly that of NH₃ and two alkanes, which it binds too weakly or not at all. In rev-vdW-DF2, 7 differences between them of over 0.2 eV (0.61 on average) were 25% off, and 100% had the right sign. So rev-vdW-DF2 missed our pass mark (0.2 eV and 25%, with differences under 50% off and 85% right in sign). Trends between faces are barely tested. No measured case had a halogen, a precursor or a large ligand, or was on Mo or a compound.", "That check is of clean faces. Among spectators only two values were checked, water's binding among O on Ru and CO's barrier to burning among O on Rh (with 0.44 of a layer, against the measured 0.5), and the mean absolute error was 0.18 eV (20% of the mean size) in rev-vdW-DF2, 0.33 (37%) in r²SCAN+rVV10, 0.18 (21%) in optB88-vdW and 0.27 (30%) in RPBE. These are too few for a pass.", "A lower arrangement may exist. A fragment that is no step's reactant has seldom had such a start.", "Of 161 random states and tops on covered faces, a search twice as long from another seed found one lower by over 0.1 eV for 29 (18%), by 1.12 eV at most, and only a higher one for 25. It found one for 1 of the 2 that had none.", "In 14 random cases with no spin in the narrower cells, VASP's r²SCAN+rVV10 gave the saddles' heights over their two ends within 0.008 eV of this program's on average (1.0% of their mean size), and 0.04 eV at worst."], "outcome": "The learned potential PET-MAD found no minimum in which it and the layer both stay whole, with no bond between them that would count here as another species. So DFT didn't run it, which doesn't show that it can't bind.", "its_starts": "it bonded to a spectator (56 starts)", "run_times": ["a search for a fragment's layers with the learned potential PET-MAD (119 atoms): 1,716 s on 16 vCPUs (AMD EPYC).", "anneals by molecular dynamics, and relaxations with a learned potential, and not DFT (99 atoms): 144 s on one shared H100.", "relaxations with a learned potential, and not DFT (99 atoms): 2 s on one shared H100.", "rev-vdW-DF2 relaxation of a slab in our DFT code, 3 runs (99 atoms): 70 to 107 s each on 16 vCPUs (AMD EPYC).", "rev-vdW-DF2 single point on a slab in our DFT code, with a search for lower electronic states (99 atoms): 195 s on 16 vCPUs (AMD EPYC).", "a search for a fragment's poses with the learned potential PET-MAD (65 atoms): 46 s on 16 vCPUs (AMD EPYC).", "a search for a fragment's poses among spectators with the learned potential PET-MAD (100 atoms): 298 s on 16 vCPUs (AMD EPYC)."]}